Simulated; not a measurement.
{"formula": "Ba2FeOsO6", "space_group": "R-3m", "property": "Bader charges", "method": {"name": "r²SCAN+U (U = 2.5 eV on Fe), with Bader's analysis of the density", "program": "our DFT code", "known_error": "In our tests on over 100 crystals, our DFT code's and VASP's mean charges of an element differed by 0.01 e in the median, and by about 0.3 e at most, in perchlorates, where our DFT code's match a calculation with all the electrons."}, "notes": ["Sites are numbered by element in the order of the structure's list, and are given only where an element's atoms differ by 0.05 e or more.", "A Bader charge is not an oxidation state: in a salt it's usually smaller, and in an alloy it also counts how the atoms share the space.", "Our own script averages the atoms' charges, and gives any maximum of the density on a bond between two like atoms of a non-metal or metalloid to those atoms.", "The values leave out spin–orbit coupling.", "The remaining notes are on the crystal's structure and ground state.", "With spin–orbit coupling a gap in r²SCAN+U is usually too narrow, so it needn't be nearer the real one than the gap without.", "The magnetic orders were compared without spin–orbit coupling, which is strong on Os, and can change which is lowest.", "r²SCAN+U can choose the wrong magnetic order, or give one to a crystal that really has none."], "caution": "The crystal's structure or ground state is in some doubt; see the notes after the results.", "values": {"mean_charges_e": {"Ba": 1.62, "Fe": 1.84, "Os": 2.31, "O": -1.23}, "charges_of_unlike_sites_e": {"Os1": 2.38, "Os2": 2.24}, "mean_basin_volumes_Å3": {"Ba": 21.9, "Fe": 7.7, "Os": 10.3, "O": 12.5}}, "structure": {"cell": {"a": 5.771, "c": 28.448}, "sites": [["Ba", "6c", 0, 0, 0.1286], ["Ba", "6c", 0, 0, 0.2837], ["Fe", "6c", 0, 0, 0.4057], ["Os", "3a", 0, 0, 0], ["Os", "3b", 0, 0, 0.5], ["O", "18h", 0.1535, 0.8465, 0.4572], ["O", "18h", 0.1611, 0.8389, 0.0392]], "relaxed_in": "r²SCAN+U (U = 2.5 eV on Fe)", "starting_structure": "a calculated one from the Alexandria database"}, "ground_state": {"method": "r²SCAN+U", "program": "our DFT code", "energy_above_hull_meV_per_atom": 7, "magnetic_order": "ferrimagnetic"}, "notes_on_the_results": {"notes": ["The remaining notes are on the crystal's structure and ground state.", "The crystal lies 7 meV per atom above another structure of this formula, one from our own calculations in space group Fm-3m.", "The crystal has moments on Os, which has no U, and in our tests on such compounds the gap in r²SCAN+U was typically a third of HSE06's."]}, "run_times": {"this_property": ["Our DFT code, r²SCAN+U single point with Bader charges (20 atoms, 200 k-points, spin-polarised): 36 s on 16 vCPUs (Intel Xeon)."]}}